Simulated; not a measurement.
{"formula": "TiNi3", "space_group": "P6_3/mmc", "property": "relaxed structure and ground state", "method": {"name": "BLYP", "program": "dft", "in_general": "The crystal is relaxed with density functional theory in a plane-wave PAW code, using BLYP, a GGA functional, with spin. DFT starts from a learned potential's guess (PET-MAD or PET-OMat) where that lies near the starting structure, and from the starting structure too where the guess goes far. A few collinear magnetic orders are tried wherever a moment survives, and the relaxation keeps the starting symmetry unless such an order lowers it. All this is at 0 K, for perfectly ordered crystals, without zero-point energy, spin–orbit coupling, a Hubbard U or long-range dispersion forces."}, "structure": {"cell": {"a": 5.175, "c": 8.456}, "sites": [["Ti", "2a", 0, 0, 0], ["Ti", "2c", "1/3", "2/3", 0.25], ["Ni", "6g", 0.5, 0, 0], ["Ni", "6h", 0.8287, 0.6574, 0.25]], "relaxed_in": "BLYP", "starting_structure": "a measured one from the Crystallography Open Database", "before_relaxation": {"space_group": "P6_3/mmc", "cell": {"a": 5.096, "c": 8.304}, "sites": [["Ti", "2a", 0, 0, 0], ["Ti", "2c", "1/3", "2/3", 0.25], ["Ni", "6g", 0.5, 0, 0], ["Ni", "6h", 0.8334, 0.6668, 0.25]]}}, "values": {"volume_Å3_per_atom": 12.26, "density_g_per_cm3": 7.58, "formation_energy_eV_per_atom": -0.491, "band_gap_eV": 0.0, "magnetic_order": "none"}, "measured": ["Measured at an unlisted temperature: a = 5.096 Å and c = 8.304 Å (Zeitschrift für Kristallographie 101, 78, 1939; COD 1010452). Cells that old were often given in kX units, and so may be 0.2% too short. The relaxed volume is 5.0% larger. In the measured cell, the relaxed fractional coordinates put every atom within 0.05 Å of its measured place."], "notes_on_the_results": {"notes": ["Relaxed TiNi₃: space group P6_3/mmc, 16 atoms in the primitive cell, 12.26 Å³ per atom, 7.58 g/cm³", "Neighbours: Ti1 has 12 Ni (6 at 2.59 and 6 at 2.61 Å) [cuboctahedron]. Ti2 has 12 Ni at 2.59 Å [anticuboctahedron]. Ni1 has 8 Ni (4 at 2.58 and 4 at 2.59 Å) and 4 Ti at 2.59 Å [cuboctahedron]. Ni2 has 8 Ni (2 at 2.52, 4 at 2.58 and 2 at 2.66 Å) and 4 Ti (2 at 2.59 and 2 at 2.61 Å) [anticuboctahedron]. The shortest Ti–Ti distance is 3.66 Å.", "Formation energy: −0.491 eV per atom, from hcp Ti (space group P6_3/mmc) and ferromagnetic fcc Ni (space group Fm-3m).", "Magnetism: no moments. No lower state came from starting with parallel spins.", "Band gap (BLYP): none, as the valence and conduction bands overlap, by at least 0.66 eV. The density of states at the Fermi level, averaged over about 0.1 eV, is 0.23 per eV per atom."]}, "run_times": {"this_calculation": ["BLYP single point, 5 runs (16 atoms): from 12 s (245 k-points, light settings) to 29 s (600 k-points) on 4 vCPUs (Intel Xeon), summing to 95 s.", "BLYP relaxation (16 atoms, 320 k-points, 6 steps): 8 s on 16 vCPUs (AMD EPYC).", "BLYP single point with band energies, 2 runs (16 atoms, 320 k-points): 13 s (bands at 125 k-points) and 21 s (bands at 317 k-points) on 16 vCPUs.", "BLYP single point with band energies (16 atoms, 320 k-points, bands at 15 k-points): 13 s on 4 vCPUs (Intel Xeon).", "Together these used 18 vCPU-minutes."]}}